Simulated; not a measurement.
{"formula": "HfTiO4", "space_group": "P-1", "property": "point defect", "of": {"defect": "Hf on Ti's site"}, "method": {"name": "HSE06 supercell at one k-point, with the atoms relaxed from where r²SCAN left them after a search in PBEsol, and corrected for its size, with r²SCAN's changes of energy in a larger supercell of 192 atoms", "program": "VASP 6.6.1, with our DFT code for the band gap and the permittivities, and pydefect 0.10.1 for the correction", "known_error": "This sort of defect wasn't checked systematically, but donors' levels deeper than 0.1 eV were 0.3 eV from measured ones on average, and anion vacancies' 0.5 eV; those tests had no larger supercell and no relaxation in the hybrid."}, "notes": ["Charges from +2 to −2 were calculated, in a supercell of 96 atoms whose images lie 10.7 Å apart. There, at one mean-value k-point, away from Γ, VASP relaxed 37 defect structures with PBEsol, and then, with r²SCAN, the best at each charge that the defect held. A relaxation stops, often at its first step in the second functional, once it is predicted to gain under 4 meV more in the first or 8 meV in the second, and that gain is counted. One that runs out of steps may have up to 50 meV left. The size correction (after Kumagai and Oba) uses a static permittivity of 18 to 30 by axis.", "Where Hf has a partly filled d or f shell, its levels are less sure, since its starting structures and spins come from semilocal functionals, and a hybrid too can misplace such a shell.", "An electron that might trap itself beside it wasn't sought. This Hf has no valence electron left to give once the defect's charge is 0, so at +2 the further holes are on the host's atoms. Only the nearest neighbours are listed, so longer bonds may be left out.", "In such a compound of Ti, HSE06's gap may be too wide as well as too narrow, and the levels' depths err with it.", "The remaining notes are on the crystal's structure and ground state.", "In a wide-gap oxide of Ti, V, Nb, Ta, Mo or W, the gap in r²SCAN is typically 0 to 15% below the measured edge of absorption, by our tests."], "caution": "Some of these results are doubtful; see the notes after them.", "structure": {"cell": {"a": 4.88, "b": 5.021, "c": 5.354, "alpha": 94.65, "beta": 92.22, "gamma": 94.22}, "sites": [["Hf", "2i", 0.0248, 0.2801, 0.2184], ["Ti", "2i", 0.473, 0.2427, 0.6911], ["O", "2i", 0.218, 0.0831, 0.8826], ["O", "2i", 0.2474, 0.5915, 0.0779], ["O", "2i", 0.2557, 0.524, 0.5628], ["O", "2i", 0.291, 0.0434, 0.3849]], "relaxed_in": "r²SCAN", "starting_structure": "an ordered model of a disordered alloy, made by putting other elements into a structure from the Materials Project or the Crystallography Open Database and relaxing it with the learned potential PET-OMat"}, "values": {"host_band_gap_eV": 4.95, "stable_charges": null, "transition_levels": [{"charges": "+2/0", "above_valence_band_eV": null, "below_conduction_band_eV": null}]}, "ground_state": {"method": "r²SCAN", "program": "our DFT code", "energy_above_hull_meV_per_atom": 16, "magnetic_order": "none"}, "notes_on_the_results": {"notes": ["VASP then relaxed the perfect cell and three of the defect's structures in HSE06, on the same lattice. The perfect cell's atoms moved by up to 0.02 Å, which gained 0.07 eV, and the defect's structures were given the same moves beforehand. The valence-band top is the perfect cell's highest level, moved by r²SCAN's step from its k-point to the true top. The gap of 4.95 eV is HSE06's by our DFT code on r²SCAN's structure, plus the 0.04 eV by which relaxing widened it at the cell's k-point. These values leave out spin–orbit coupling, which hardly changes the ground state's gap.", "The study in r²SCAN has these doubts. A hole traps itself beside it by 0.51 eV, and in the perfect crystal by 0.48 eV, so the defect hardly binds it, and the energy and levels at a charge of +1 aren't counted. Whether a charge more positive than 0 is stable isn't known, since that turns on an energy that this method can't give. The hybrid started only from its structures, so a level beside a charge of +1 isn't settled here either.", "With r²SCAN, VASP also relaxed the states that are stable or nearly so in a larger supercell, of 192 atoms whose images lie 13.5 Å apart, and corrected them likewise. That changed their energies by −0.04 eV at +2, 0.00 eV at +1 and −0.01 eV at 0. HSE06 wasn't run in that cell, and its energies at those charges are given the same changes.", "As the Fermi level rises through the gap, the defect's charge seems to go from +2 to 0. (+2/0) isn't settled, and came out 0.57 eV above the valence-band top and 4.39 eV below the conduction-band bottom. It takes more than one electron at once, but there the charge +1 lies 0.09 eV higher, so near that a negative U isn't shown. No negative state was found to be stable in the gap.", "Counting from the valence-band top, the study from r²SCAN's energies, in HSE06's gap of 4.91 eV on r²SCAN's structure, has (+2/+1) at 0.34 eV; (+1/0) at 0.51 eV. That study's energy at a charge of +1 isn't plain r²SCAN's, whose self-interaction tends to spread a carrier. The trapped hole's energy is taken from its orbital, as calculated in the same structure without that carrier. Not all of that study's levels are settled.", "At a charge of 0, it has 6 O at 1.96 to 2.27 Å, where Ti had 6 O at 1.81 to 2.28 Å. At a charge of +2, it has 6 O at 1.93 to 2.28 Å, where Ti had 5 O at 1.81 to 1.98 Å, and lies 0.4 Å off the site, and one O atom has moved 1.0 Å off its site, and two O have formed a bond of 1.47 Å.", "The defect's own relaxation in HSE06 gained 0.04 eV at +2, 0.03 eV at +1 and 0.00 eV at 0. With self-interaction taken out, the study in r²SCAN traps a hole 0.51 eV from the valence-band top, at a charge of +1. Methods can differ by half an eV or more on such a carrier, even on one structure.", "The following capture's numbers are only for information, and aren't settled, since one of its two states isn't counted as stable. At a charge of +2 the defect can capture an electron from the conduction-band bottom, which frees 4.29 eV. Its luminescence isn't settled, since with the atoms held the charge of +1 didn't stay on the defect, so these numbers are only for information. The atoms then move, by 8.6 amu^½ Å in mass-weighted distance, and give 3.94 eV to phonons, so the emission peaks at 0.35 eV. Of that relaxation, 0.13 eV is the correction for the cell's size, mostly for the ions' polarisation beyond it. The motion and its forces are only those within the cell. By the forces that set off that motion, the phonons' mean energy is 26 meV, and so the Huang–Rhys factor is 150. That makes the band 0.76 eV wide at half its height in the cold, and 1.11 eV at 300 K. The two states' parabolas cross 0.01 eV up, which is the classical barrier to capture without light. Any error in HSE06's gap passes into these energies. This capture is at the level (+2/+1), 0.66 eV above the valence-band top and 4.29 eV below the conduction-band bottom. That isn't among the levels above, since the state at a charge of +1 misses being stable by 0.09 eV where it comes nearest. In that state, with one unpaired electron and 75% of the atoms' spin on one O, it has 6 O at 1.97 to 2.26 Å, where Ti had 6 O at 1.81 to 2.28 Å."]}, "run_times": {"this_property": ["Our DFT code, r²SCAN single point (12 atoms, 80 k-points): 9 s on 4 vCPUs (Intel Xeon 6975P-C).", "Our DFT code, HSE06 single point with band energies (12 atoms, 48 k-points, bands at 8 k-points): 93 s on 16 vCPUs (AMD EPYC).", "Our DFT code, r²SCAN single point with band energies (12 atoms, 160 k-points, bands at 4 k-points): 17 s on 4 vCPUs (Intel Xeon 6975P-C).", "Our DFT code, r²SCAN DFPT Γ-point phonons, permittivity and Born charges with their ground state (12 atoms, 80 k-points, further k-points of its own for the field's response): 1.7 min on 4 vCPUs (Intel Xeon Platinum 8488C).", "pydefect, finite-size charge corrections, 47 runs: 2 to 4 s each on 4 vCPUs, summing to 1.8 min.", "Its runs, timed or not, include those on the perfect crystal, and the semilocal search for the defect's structures."]}}